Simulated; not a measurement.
{"formula": "C5H14AsNO4", "space_group": "P2_1", "property": "refractive index and optical absorption", "method": {"name": "r²SCAN+rVV10 by independent particles, moved to HSE06's gap, without excitons, local fields, phonons or spin–orbit coupling", "program": "dft", "known_error": "In our tests on three crystals of molecules or rare-gas atoms the refractive index was 6 to 9% too high, partly because their relaxed cells are denser than the measured ones."}, "notes": ["The onsets rest on HSE06's gap, which is too narrow in such crystals, and leave out excitons, which lower a real edge and so take back much of that error, or reverse it. In our two tests, that gap lay 0.3 and 0.4 eV above the measured edge of absorption.", "The remaining notes are on the crystal's structure and ground state.", "In a crystal of molecules, the gap in r²SCAN+rVV10 was typically 35 to 45% narrower than by G₀W₀ in our tests."], "structure": {"cell": {"a": 8.544, "b": 6.084, "c": 8.777, "beta": 114.24}, "sites": [["C", "2a", 0.1389, 0, 0.471], ["C", "2a", 0.1586, 0.2001, 0.3768], ["C", "2a", 0.2769, 0.7684, 0.3223], ["C", "2a", 0.2759, 0.8272, 0.491], ["C", "2a", 0.2935, 0.9727, 0.2306], ["H", "2a", 0.0108, 0.9296, 0.4025], ["H", "2a", 0.0358, 0.0484, 0.1448], ["H", "2a", 0.0556, 0.3185, 0.3527], ["H", "2a", 0.157, 0.2593, 0.1363], ["H", "2a", 0.1469, 0.0533, 0.5928], ["H", "2a", 0.1574, 0.684, 0.244], ["H", "2a", 0.2819, 0.2815, 0.4453], ["H", "2a", 0.2546, 0.6809, 0.5521], ["H", "2a", 0.2827, 0.9359, 0.1052], ["H", "2a", 0.3546, 0.8436, 0.8688], ["H", "2a", 0.3823, 0.6569, 0.3364], ["H", "2a", 0.4089, 0.2202, 0.8228], ["H", "2a", 0.4017, 0.8924, 0.5747], ["H", "2a", 0.4153, 0.0574, 0.2986], ["As", "2a", 0.3087, 0.4933, 0.9366], ["O", "2a", 0.14, 0.3951, 0.9613], ["O", "2a", 0.2502, 0.7537, 0.8561], ["O", "2a", 0.3417, 0.3596, 0.7781], ["O", "2a", 0.4913, 0.4965, 0.1097], ["N", "2a", 0.1528, 0.1292, 0.2123]], "relaxed_in": "r²SCAN+rVV10", "starting_structure": "a measured one from the Crystallography Open Database"}, "values": {"refractive_index_at_long_wavelengths": 1.58, "electronic_permittivity": 2.5, "refractive_index_at_589_nm": 1.59, "refractive_index_at_589_nm_by_polarisation": {"at 4° from c": 1.58, "along b": 1.59, "nearly perpendicular to the bc plane": 1.61}, "birefringence_at_long_wavelengths": 0.027, "birefringence_at_589_nm": 0.028, "abbe_number": 68, "onset_of_direct_absorption_at_1_per_μm_eV": 6.88, "onset_above_band_gap_eV": 0.24, "onset_of_direct_absorption_at_10_per_μm_eV": 7.52, "direct_absorption_at_589_nm_per_μm": 0, "efficiency_of_an_ideal_solar_cell_0.5_μm_thick_by_direct_absorption_percent": 0.0}, "ground_state": {"method": "r²SCAN+rVV10", "program": "dft", "energy_above_hull_meV_per_atom": 100, "magnetic_order": "none"}, "notes_on_the_results": {"notes": ["Every transition is moved up by 1.29 eV, which makes the least direct gap 6.64 eV, as in HSE06. That is also its band gap.", "The transition across r²SCAN+rVV10's least direct gap, at Γ, is forbidden or nearly so: its Kane energy 2|p|²/m is under 0.01 eV. The first transition at that point whose mean Kane energy is 1 eV or more lies 0.71 eV higher.", "Some polarisation reaches 1 per μm at 6.76 eV, and at 7.21 eV all of them do, a spread of 0.45 eV. The first polarisation lies nearly perpendicular to the bc plane and the last at 12° from c, 84° apart.", "Up to 14 eV, the mean ε₂, smoothed by 0.1 eV, has a peak of 1.2 at 8.4 eV.", "The remaining notes are on the crystal's structure and ground state.", "Its volume ends 8% smaller than in the measured structure from which it began. The calculation leaves out thermal and zero-point expansion."]}, "run_times": {"this_property": ["HSE06 single point with band energies (50 atoms, 18 k-points, bands at 6 k-points): 26 s on 16 vCPUs (AMD EPYC).", "r²SCAN+rVV10 single point with independent-particle optics (50 atoms, 48 k-points, 188 bands, k·p interpolation between the k-points): 38 s on 16 vCPUs (AMD EPYC).", "r²SCAN+rVV10 single point with independent-particle optics (50 atoms, 48 k-points, 1 k-point for the optics, 77 empty bands): 25 s on 16 vCPUs (AMD EPYC).", "Together these used 24 vCPU-minutes."]}}